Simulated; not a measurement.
{"series": "Core levels of the H-ended close-packed faces of group IV", "what_changes": "the crystal", "about": "These values are gathered from the members' own records, and the series may have further members that aren't given here. A pair of members is compared in the methods that have both. The methods disagree on it if two put it in opposite orders, each by more than any stated margin, and it's otherwise too close to tell if one is within that margin. Signs are counted likewise. A percentage is null where the mean size is within the margin. Agreement between methods doesn't show that they're right.", "quantities": [{"quantity": "shift from the substrate's own line, of a top atom of the substrate's cation, metal or semiconductor, in eV", "methods_and_checks": ["Plane-wave PAW DFT in VASP 6.6.1, as the difference of total energies with and without a core hole, corrected on a surface for the hole's periodic images. Each functional takes the same structure, which r²SCAN+rVV10 in our DFT code relaxed, mostly from a learned potential's proposal. Each element's binding energies are tied to one measured line, so the functionals' agreement on their size shows little, and it's their changes between members that test them. The runs have a frozen core, and on our test molecules r²SCAN's 2p shifts of Al, Si, P and S were on average 6 to 7% larger than all-electron PySCF's, by up to 0.6 eV, and some metals' were off by as large a share or more. A small shift whose initial- and final-state parts nearly cancel can be off by a larger one. A member with unlike atoms of an element gives the sort that its note names. Unless the quantity names an element, that atom can be of another element from one member to the next, as the one that binds comes first. Outside metals each face has its own zero, its vacuum level, so a change of binding energy between faces includes that of their potentials, and spectra wouldn't show it as it stands. Members can differ in their site and coverage, and their own records have the known errors."], "members": [{"member": "diamond(111), with one H on each top C atom", "note": "1s of C bonded to H and 3 C", "r²SCAN": 0.15, "HSE06": 0.13, "PBEsol": 0.1}, {"member": "4H-SiC(000-1), with one H on each top C atom", "note": "2p3/2 of Si bonded to 4 C", "r²SCAN": 0.19, "HSE06": 0.19, "PBEsol": 0.2}, {"member": "4H-SiC(0001), with one H on each top Si atom", "note": "2p3/2 of Si bonded to H and 3 C", "r²SCAN": -0.11, "HSE06": -0.12, "PBEsol": -0.11}, {"member": "Si(111), with one H on each top Si atom", "note": "2p3/2 of Si bonded to H and 3 Si", "r²SCAN": 0.19, "HSE06": 0.18, "PBEsol": 0.15}, {"member": "Ge(111), with one H on each top Ge atom", "note": "3d5/2 of Ge bonded to H and 3 Ge", "r²SCAN": 0.17, "HSE06": 0.16, "PBEsol": 0.14}], "agreement": {"margin": 0.1, "all methods": {"on_each_member's_sign": {"agree": 4, "disagree": 0, "too_close_to_tell": 1}, "on_each_pair's_order": {"agree": 4, "disagree": 0, "too_close_to_tell": 6}}, "HSE06 against r²SCAN": {"on_each_member's_sign": {"agree": 5, "disagree": 0}, "on_each_pair's_order": {"agree": 4, "disagree": 0, "too_close_to_tell": 6}, "mean_difference": -0.01, "mean_absolute_difference_as_percent_of_the_mean_size": 6.2, "mean_absolute_difference_in_changes_between_members_as_percent_of_their_mean_size": 6.2}, "PBEsol against r²SCAN": {"on_each_member's_sign": {"agree": 4, "disagree": 0, "too_close_to_tell": 1}, "on_each_pair's_order": {"agree": 4, "disagree": 0, "too_close_to_tell": 6}, "mean_difference": -0.022, "mean_absolute_difference_as_percent_of_the_mean_size": 16.0, "mean_absolute_difference_in_changes_between_members_as_percent_of_their_mean_size": 25.0}}}, {"quantity": "shift from the substrate's own line, of a top atom of the substrate's anion, in eV", "methods_and_checks": ["Plane-wave PAW DFT in VASP 6.6.1, as the difference of total energies with and without a core hole, corrected on a surface for the hole's periodic images. Each functional takes the same structure, which r²SCAN+rVV10 in our DFT code relaxed, mostly from a learned potential's proposal. Each element's binding energies are tied to one measured line, so the functionals' agreement on their size shows little, and it's their changes between members that test them. The runs have a frozen core, and on our test molecules r²SCAN's 2p shifts of Al, Si, P and S were on average 6 to 7% larger than all-electron PySCF's, by up to 0.6 eV, and some metals' were off by as large a share or more. A small shift whose initial- and final-state parts nearly cancel can be off by a larger one. A member with unlike atoms of an element gives the sort that its note names. Unless the quantity names an element, that atom can be of another element from one member to the next, as the one that binds comes first. Outside metals each face has its own zero, its vacuum level, so a change of binding energy between faces includes that of their potentials, and spectra wouldn't show it as it stands. Members can differ in their site and coverage, and their own records have the known errors."], "members": [{"member": "4H-SiC(000-1), with one H on each top C atom", "note": "1s of C bonded to H and 3 Si", "r²SCAN": 0.62, "HSE06": 0.59, "PBEsol": 0.56}, {"member": "4H-SiC(0001), with one H on each top Si atom", "note": "1s of C bonded to 4 Si", "r²SCAN": 0.04, "HSE06": 0.04, "PBEsol": 0.05}], "agreement": {"margin": 0.1, "all methods": {"on_each_member's_sign": {"agree": 1, "disagree": 0, "too_close_to_tell": 1}, "on_each_pair's_order": {"agree": 1, "disagree": 0}}, "HSE06 against r²SCAN": {"on_each_member's_sign": {"agree": 1, "disagree": 0, "too_close_to_tell": 1}, "on_each_pair's_order": {"agree": 1, "disagree": 0}, "mean_difference": -0.015, "mean_absolute_difference_as_percent_of_the_mean_size": 4.5, "mean_absolute_difference_in_changes_between_members_as_percent_of_their_mean_size": 5.2}, "PBEsol against r²SCAN": {"on_each_member's_sign": {"agree": 1, "disagree": 0, "too_close_to_tell": 1}, "on_each_pair's_order": {"agree": 1, "disagree": 0}, "mean_difference": -0.025, "mean_absolute_difference_as_percent_of_the_mean_size": 10.6, "mean_absolute_difference_in_changes_between_members_as_percent_of_their_mean_size": 12.1}}}]}